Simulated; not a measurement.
{"formula": "Pb3Se2At2", "space_group": "C2/m", "property": "spin–orbit splittings at the band edges", "method": {"name": "r²SCAN with spin–orbit coupling", "program": "dft", "known_error": "In our tests on 11 semiconductors with no atom heavier than tellurium, r²SCAN's split-off energies were typically 5% under the measured ones (in Carrier and Wei, arXiv:cond-mat/0403409), while its gaps are usually too narrow, and its spin splittings have had only one test against measurement (Sakano et al., arXiv:1205.3005)."}, "notes": ["The bands, and so the gap, were made self-consistent with spin–orbit coupling, with no atom moved.", "The crystal has an inversion, which with time reversal keeps every level twofold, so no band's spins are split.", "Coordinates of k are in the reciprocal axes of the conventional cell.", "The remaining notes are on the crystal's structure and ground state.", "Nearly all the compounds of At from which the hull is built are copies of like elements' compounds, so a missing competing phase is likelier than usual.", "Spin–orbit coupling, left out unless a result names it, is strong in At. In our r²SCAN tests it raised four astatides' formation energies by 0.2 eV per At atom, lowered KAtF₄'s by as much, and narrowed the astatides' gaps by up to 0.9 eV.", "The ground state's two gaps alone don't show whether spin–orbit coupling has inverted the bands.", "Without spin–orbit coupling, the gap in r²SCAN+rVV10 of a compound of Pb, Bi or Po can be far wider than the real one, as it is in PbTe and Bi₂Te₃.", "With spin–orbit coupling a gap in r²SCAN+rVV10 is usually too narrow, unless the bands are inverted, so it needn't be nearer the real one than the gap without."], "caution": "Some of these results are doubtful; see the notes after them.", "values": {"r²SCAN_gap_without_the_coupling_eV": 1.37, "r²SCAN_gap_with_the_coupling_eV": 0.62, "valence_top_at": "near k = (0.76, 0, 0.08)", "conduction_bottom_at": "zone-boundary point k = (1, 0, 0)", "valence_spin_splitting_meV": 0, "valence_spin_splitting_coefficient_α_eV_Å": 0, "conduction_spin_splitting_meV": 0, "conduction_spin_splitting_coefficient_α_eV_Å": 0}, "structure": {"cell": {"a": 14.477, "b": 4.379, "c": 8.19, "beta": 98.39}, "sites": [["Pb", "2a", 0, 0, 0], ["Pb", "4i", 0.2452, 0, 0.781], ["Se", "4i", 0.3691, 0, 0.0926], ["At", "4i", 0.113, 0, 0.3793]], "relaxed_in": "r²SCAN+rVV10", "starting_structure": "a guess, made by putting other elements into another crystal's structure, with its cell estimated from like compounds, by learned potentials and a fit to DFT's volumes"}, "ground_state": {"method": "r²SCAN+rVV10", "program": "dft", "energy_above_hull_meV_per_atom": 32, "magnetic_order": "none"}, "notes_on_the_results": {"notes": ["In so narrow a gap the coupling may have inverted the bands, which this calculation doesn't check.", "Without the coupling, neither edge is a threefold level that lies clear of the other bands, so no split-off energy is given."]}, "run_times": {"this_property": ["r²SCAN single point, 2 runs (7 atoms): 15 s (48 k-points) and 34 s (162 k-points) on 4 vCPUs (Intel Xeon).", "r²SCAN single point with band energies, 3 runs (7 atoms, 48 k-points): from 27 s (bands at 43 k-points) to 37 s (bands at 86 k-points) on 4 vCPUs (Intel Xeon), summing to 93 s.", "r²SCAN+SOC single point with band energies (7 atoms, 48 k-points, with a search for the band edges over many further k-points): 4.8 min on 16 vCPUs (Intel Xeon).", "Together these used 87 vCPU-minutes."]}}